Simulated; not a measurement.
{"formula": "Rh2IrO6", "space_group": "Pnnm", "property": "plasma frequency and Fermi velocity", "method": {"name": "r²SCAN", "program": "The DFT code and BoltzTraP2 26.3.1", "known_error": "In our tests on 28 metals, its plasma frequencies missed the measured ones by 13% in the median and were mostly too high, most of all in the magnets Fe and FeSn, at 1.7 and 2.6 times the measured."}, "notes": ["BoltzTraP2 interpolated the bands from 472 irreducible k-points. The sums over the Fermi surface are at 300 K, without spin–orbit coupling. The plasma frequency is Drude's, unscreened. All electrons are taken to have one mean free path λ, which isn't calculated. Correlations that make electrons heavier are left out."], "structure": {"cell": {"a": 4.306, "b": 5.299, "c": 8.533}, "sites": [["Rh", "4e", 0, 0, 0.1814], ["Ir", "2c", 0, 0.5, 0], ["O", "4g", 0.2122, 0.1636, 0], ["O", "8h", 0.234, 0.6713, 0.1616]], "relaxed_in": "r²SCAN", "starting_structure": "a calculated one from the Alexandria database"}, "values": {"plasma_frequency_eV": 2.23, "rms_fermi_velocity_1e5_m_per_s": 1.99, "resistivity_times_mean_free_path_1e-16_ohm_m2": 21.2, "lowest_plasma_frequency_eV": 1.32, "highest_plasma_frequency_eV": 3.32, "resistivity_times_mean_free_path_along_best_axis_1e-16_ohm_m2": 10.2, "resistivity_times_mean_free_path_along_worst_axis_1e-16_ohm_m2": 51.5}, "ground_state": {"method": "r²SCAN", "program": "dft", "energy_above_hull_meV_per_atom": 98, "magnetic_order": "none"}, "notes_on_the_results": {"notes": ["The plasma frequency is 3.32 eV along c, 1.48 along a and 1.32 along b, with a root mean square of 2.23. On their own k-mesh, these sums have 0.52 states per eV and atom at the Fermi level.", "The resistivity times λ is 10.2 × 10⁻¹⁶ Ω m² along c, 41.0 along a and 51.5 along b, with a harmonic mean of 21.2.", "The remaining notes are on the crystal's structure and ground state.", "The crystal lies 98 meV per atom above another structure of this formula, one built by analogy with a form of Rh₂OsO₆, in space group P4_2/mnm."]}, "run_times": {"this_property": ["r²SCAN single point with band energies, 5 runs (18 atoms, 240 k-points): from 14 s (bands at 80 k-points) to 31 s (bands at 320 k-points) on 16 vCPUs (Intel Xeon), summing to 1.8 min.", "BoltzTraP2, band interpolation and Boltzmann transport, 3 runs (18 atoms, 8 bands): from 4 s (195 irreducible k-points) to 8 s (472 irreducible k-points) on 4 vCPUs (Intel Xeon), summing to 20 s.", "Together these used 30 vCPU-minutes."]}}